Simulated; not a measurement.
{"property": "segregation of a dopant, solute or vacancy to a planar fault", "host": "Ir", "host_structure": "fcc", "fault": "coherent twin boundary on (1 1 1)", "guest": "Si on a site of Ir", "series": ["Guests on sites of Ir at the coherent twin boundary on (1 1 1) in fcc Ir"], "definition": "A segregation energy is that of the cell with the guest at a site, less that with it at the reference, 8.9 Å from the fault's middle. A negative one means that the fault binds the guest.", "method": "r²SCAN, with plane waves and PAW, in a fixed periodic cell of 192 sites, in which the faults lie 18 Å apart and the guest 9.4 Å from its images. The learned potential PET-MAD, which knows no charge, relaxed 15 starts, with the guest or its neighbours pushed off each site. r²SCAN relaxed every atom, from each ideal site, keeping each start's symmetry. The plane waves faded out smoothly about a cutoff of 570 eV, with Gaussian smearing of 0.2 eV, and energies are taken to zero width. It was relaxed on 4×4×1 k-points, and its energy is on 7×7×2. The DFT code's search for lower electronic states ran on each final structure, on the coarser mesh, and included magnetic ones. PBEsol and RPBE repeated the main sites as single points on r²SCAN's structures, at 330 and 330 eV. The structures were scaled by 0.996 for PBEsol and 1.011 for RPBE, which brings the pure host to that functional's own volume. There is no spin–orbit coupling, and no vibration or temperature. Neighbours are listed out to 3.32 Å, or to 1.22 times the nearest one's distance if that is more.", "known_errors": "No segregation energy has been checked directly. The changes that they imply in an intrinsic fault's energy missed their check against four measured alloys of Cu and Ag, with 5 to 10% of solute: all fell, as measured, but the median error was 75% (8 mJ/m²), and the three of Cu fell too far. Wider or longer cells, or denser k-meshes, moved the energies of ten substitutional solutes in nonmagnetic elemental metals by 0.005 eV (5%) on average, and at most by 0.02. Larger cells weren't tried in compounds. A search with three times the starts and no symmetry changed one of 13 cases drawn at random, none of them an interstitial, by over 0.01 eV. That was Ni in TiN, by 0.06, which can leave its site in several directions. A metal's expansion is an estimate, corrected by the finer mesh's stress and a guessed stiffness, and can differ by 0.05 Å from its relaxed structure's.", "segregation_energy_on_the_site_nearest_the_fault's_middle_eV": {"r2SCAN": -0.093, "PBEsol": -0.099, "RPBE": -0.093}, "agreement": "The methods agree on the sign. They span 0.006, or 6% of their mean size.", "lowest_site_near_the_fault": {"height_ang": -2.23, "segregation_energy_eV": {"r2SCAN": -0.118, "PBEsol": -0.103, "RPBE": -0.099}}, "sites": [{"height_ang": 0.0, "segregation_energy_eV": {"r2SCAN": -0.093, "PBEsol": -0.099, "RPBE": -0.093}, "r2SCAN": {"without_the_guest": {"stacking": "hexagonal", "neighbours_ang": "6 Ir at 2.719, 6 Ir at 2.727", "bader_charge_e": -0.02}, "neighbours_ang": "6 Ir at 2.692, 6 Ir at 2.701", "move_off_the_site_ang": 0.0, "bader_charge_e": 0.98, "segregation_on_the_coarser_mesh_eV": -0.084}}, {"height_ang": -2.23, "segregation_energy_eV": {"r2SCAN": -0.118, "PBEsol": -0.103, "RPBE": -0.099}, "r2SCAN": {"without_the_guest": {"stacking": "cubic", "neighbours_ang": "3 Ir at 2.710, 6 Ir at 2.719, 3 Ir at 2.727", "bader_charge_e": 0.01}, "neighbours_ang": "3 Ir at 2.676, 6 Ir at 2.688, 3 Ir at 2.721", "move_off_the_site_ang": 0.03, "bader_charge_e": 1.03, "segregation_on_the_coarser_mesh_eV": -0.112}}, {"height_ang": -4.44, "segregation_energy_eV": {"r2SCAN": 0.02}, "r2SCAN": {"without_the_guest": {"stacking": "cubic", "neighbours_ang": "3 Ir at 2.710, 9 Ir at 2.720", "bader_charge_e": 0.0}, "neighbours_ang": "9 Ir at 2.690, 3 Ir at 2.699", "move_off_the_site_ang": 0.0, "bader_charge_e": 1.01, "segregation_on_the_coarser_mesh_eV": 0.022}}, {"height_ang": -6.66, "segregation_energy_eV": {"r2SCAN": 0.023}, "r2SCAN": {"without_the_guest": {"stacking": "cubic", "neighbours_ang": "12 Ir at 2.720", "bader_charge_e": 0.0}, "neighbours_ang": "6 Ir at 2.690, 3 Ir at 2.696, 3 Ir at 2.709", "move_off_the_site_ang": 0.01, "bader_charge_e": 0.99, "segregation_on_the_coarser_mesh_eV": 0.033}}, {"height_ang": -8.88, "role": "the reference", "stands_at_eV": 0.0, "r2SCAN": {"without_the_guest": {"stacking": "cubic", "neighbours_ang": "12 Ir at 2.719", "bader_charge_e": 0.0}, "neighbours_ang": "6 Ir at 2.690, 6 Ir at 2.700", "move_off_the_site_ang": 0.0, "bader_charge_e": 1.0}}], "change_in_the_fault's_energy_for_each_percent_of_those_sites_mJ_per_m2": {"about": "It's an estimate for dilute guests spread at random, with no segregation. One part sums the energies on the 5 atomic planes of Ir nearest the fault, and is uncertain by about 2.9, from the reference alone. The other is from the fault's own stress, as each per cent changes the lattice by −0.042%, taken as alike along all axes.", "r2SCAN": -6.9, "its_parts": {"from_the_sites": -7.2, "from_the_lattice": 0.4}}, "relaxation_volume_at_the_reference_from_the_cell's_pressure_r2SCAN_ang3": -1.8, "clean_fault_r2SCAN": {"energy_mJ_per_m2": 203, "expansion_along_the_normal_ang": 0.0, "volume_for_each_site_ang3": 14.22}, "perfect_crystal_r2SCAN": {"space_group": "Fm-3m (225)", "unstrained_cell_to_which_the_indices_refer": {"a_ang": 3.845, "b_ang": 3.845, "c_ang": 3.845, "alpha": 90.0, "beta": 90.0, "gamma": 90.0}, "bulk_modulus_at_fixed_shape_and_sites_GPa": 377}, "structures_r2SCAN": {"about": "The atoms are those nearest the guest, in Å from it, with z along the fault's normal.", "cell_ang": [[8.157, -4.709, 0.0], [0.0, 9.419, 0.0], [0.0, 0.0, 35.528]], "at_a_height_of_0.0_ang": ["Si 0.000 0.000 0.000", "Ir -1.347 0.778 -2.198", "Ir -1.347 0.778 2.198", "Ir 0.000 -1.555 -2.198", "Ir 0.000 -1.555 2.198", "Ir 1.347 0.778 -2.198", "Ir 1.347 0.778 2.198", "Ir 1.342 2.344 0.000", "Ir 2.701 -0.010 0.000", "Ir -1.359 -2.334 0.000", "Ir 1.359 -2.334 0.000", "Ir -2.701 -0.010 0.000", "Ir -1.342 2.344 0.000", "Ir -2.716 -1.568 -2.226", "Ir -2.716 -1.568 2.226", "Ir 2.716 -1.568 -2.226", "Ir 2.716 -1.568 2.226", "Ir 0.000 3.136 -2.226", "Ir 0.000 3.136 2.226", "Ir -1.357 -0.784 -4.429", "Ir -1.357 -0.784 4.429", "Ir 0.000 1.567 -4.429", "Ir 0.000 1.567 4.429", "Ir 1.357 -0.784 -4.429", "Ir 1.357 -0.784 4.429", "Ir 4.077 2.354 0.000", "Ir 0.000 -4.707 0.000", "Ir -4.077 2.354 0.000", "Ir 4.076 0.788 -2.224", "Ir 4.076 0.788 2.224"], "at_the_reference": ["Si 0.000 0.000 0.000", "Ir 1.345 2.330 0.000", "Ir 2.690 0.000 0.000", "Ir -1.345 -2.330 0.000", "Ir 1.345 -2.330 0.000", "Ir -2.690 0.000 0.000", "Ir -1.345 2.330 0.000", "Ir 1.349 0.779 -2.205", "Ir -1.349 -0.779 2.205", "Ir 1.349 -0.779 2.205", "Ir 0.000 -1.558 -2.205", "Ir 0.000 1.558 2.205", "Ir -1.349 0.779 -2.205", "Ir 2.716 1.568 2.215", "Ir -2.716 -1.568 -2.215", "Ir 0.000 -3.137 2.215", "Ir 2.716 -1.568 -2.215", "Ir -2.716 1.568 2.215", "Ir 0.000 3.137 -2.215", "Ir 2.723 -3.138 2.216", "Ir 1.356 -3.927 -2.216", "Ir -1.356 3.927 2.216", "Ir -2.723 3.138 -2.216", "Ir 1.357 0.784 4.440", "Ir 4.078 2.355 0.000", "Ir -1.357 -0.784 -4.440", "Ir 0.000 -1.567 4.440", "Ir 1.357 -0.784 -4.440", "Ir 0.000 4.709 0.000", "Ir 4.078 -2.355 0.000"]}, "run_times": ["r²SCAN relaxation of the perfect crystal, in the DFT code (1 atoms): 14 s on 8 vCPUs (AMD EPYC).", "r²SCAN relaxation of a fault, with single points of it and of the perfect crystal, in the DFT code, in which at least one calculation stopped for want of memory (16 atoms): 831 s on 16 vCPUs (AMD EPYC).", "a search of a guest's sites and forms on the learned potential PET-MAD (192 atoms): 82 s on 16 vCPUs (AMD EPYC).", "r²SCAN runs of the wide cell without a guest, in the DFT code (192 atoms): 139 s on 16 vCPUs (AMD EPYC).", "r²SCAN runs of the wide cell without a guest, in the DFT code (192 atoms): 569 s on 32 vCPUs (AMD EPYC).", "r²SCAN relaxation and single point of a guest at one site, in the DFT code, 5 runs (192 atoms): 2,933 to 7,694 s each on 32 vCPUs (AMD EPYC, Intel Xeon).", "PBEsol search for the perfect crystal's volume, in the DFT code (1 atoms): 5 s on 8 vCPUs (AMD EPYC).", "PBEsol single points on r²SCAN's structures, in the DFT code, 3 runs (192 atoms): 573 to 2,109 s each on 16 vCPUs (AMD EPYC).", "RPBE search for the perfect crystal's volume, in the DFT code (1 atoms): 4 s on 8 vCPUs (AMD EPYC).", "RPBE single points on r²SCAN's structures, in the DFT code, 3 runs (192 atoms): 758 to 2,341 s each on 16 vCPUs (AMD EPYC, Intel Xeon)."]}